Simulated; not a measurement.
{"formula": "ReO2F3", "space_group": "P2_1/c", "property": "band gap", "method": {"name": "HSE06, without phonons or spin–orbit coupling, but for the values that name the coupling", "program": "dft"}, "notes": ["HSE06's band edges were sought on its k-mesh, at points where the ground state's bands lie at or near their edges, and where its own levels pointed to a narrower gap. So a place that symmetry doesn't fix is usually taken from those bands, and is only rough.", "The change that spin–orbit coupling makes to the gap is from HSE06 made self-consistent with it.", "Coordinates of k are in the reciprocal axes of the conventional cell."], "values": {"band_gap_eV": 5.29, "gap_type": "indirect, but nearly direct", "valence_top_at": "near k = (0, 0.29, 0.02)", "conduction_bottom_at": "zone-boundary point k = (0.5, 0, 0)", "least_direct_gap_eV": 5.32, "least_direct_gap_at": "near k = (0, 0.35, 0)", "band_gap_with_spin_orbit_eV": 5.14, "gap_type_with_spin_orbit": "indirect", "least_direct_gap_with_spin_orbit_eV": 5.19}, "structure": {"cell": {"a": 5.363, "b": 4.817, "c": 12.336, "beta": 99.04}, "sites": [["Re", "4e", 0.1813, 0.2208, 0.3682], ["O", "4e", 0.2444, 0.0882, 0.9826], ["O", "4e", 0.3432, 0.5716, 0.9024], ["F", "4e", 0.0445, 0.0408, 0.2125], ["F", "4e", 0.1332, 0.6002, 0.1098], ["F", "4e", 0.4038, 0.1199, 0.7883]], "relaxed_in": "r²SCAN+rVV10", "starting_structure": "a calculated one from the Materials Project"}, "ground_state": {"method": "r²SCAN+rVV10", "program": "dft", "energy_above_hull_meV_per_atom": 0, "band_gap_eV": 4.1, "band_gap_with_spin_orbit_eV": 3.94, "magnetic_order": "none"}, "notes_on_the_results": {"on_the_method": {"known_error": "In our tests on 35 oxides of early transition metals to which it gave over 4 eV, HSE06's gap was always wider than the measured one, mostly an edge of absorption, by 1.0 eV on average."}}, "run_times": {"this_property": ["HSE06 single point with band energies, 2 runs (24 atoms): 28 s (12 k-points, bands at 5 k-points) and 32 s (18 k-points, bands at 10 k-points) on 16 vCPUs (AMD EPYC).", "HSE06+SOC single point with band energies (24 atoms, 12 k-points, bands at 5 k-points): 94 s on 32 vCPUs (AMD EPYC).", "Together these used 66 vCPU-minutes."]}}